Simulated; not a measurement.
{"formula": "InVF4", "space_group": "C2/c", "property": "band gap", "method": {"name": "HSE06, without phonons or spin–orbit coupling", "program": "dft", "known_error": "In our tests on 44 magnetic insulators of 3d metals, HSE06 missed the measured gap, mostly an edge of absorption, by 0.7 eV on average, and was usually too wide."}, "notes": ["HSE06 can hold up moments and open a false gap in a compound that is really a metal, as many with one d electron or a mixed valence are.", "HSE06 with spin–orbit coupling isn't set up here for magnets.", "Spin–orbit coupling, which is left out, may change this gap.", "The remaining notes are on the crystal's structure and ground state.", "r²SCAN+U can choose the wrong magnetic order, or give one to a crystal that really has none."], "structure": {"cell": {"a": 13.287, "b": 5.118, "c": 5.466, "beta": 107.52}, "sites": [["In", "4e", 0, 0.2329, 0.25], ["V", "4c", 0.25, 0.25, 0], ["F", "8f", 0.1106, 0.3847, 0.9284], ["F", "8f", 0.2089, 0.0555, 0.6817]], "relaxed_in": "r²SCAN+U (U = 1 eV on V)", "starting_structure": "a calculated one from the Alexandria database"}, "values": {"band_gap_eV": 2.14, "gap_type": "direct", "valence_top_at": "Γ", "conduction_bottom_at": "Γ", "least_direct_gap_eV": 2.14, "band_gap_with_spin_orbit_eV": null, "sizes_of_the_largest_moments_within_atomic_spheres_μB": {"V": 1.52}}, "ground_state": {"method": "r²SCAN+U", "program": "dft", "energy_above_hull_meV_per_atom": 0, "band_gap_eV": 1.06, "magnetic_order": "antiferromagnetic"}, "run_times": {"this_property": ["HSE06 single point with band energies (12 atoms, 48 k-points, bands at 4 k-points, spin-polarised): 62 s on 16 vCPUs (AMD EPYC)."]}}